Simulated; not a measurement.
{"formula": "Ag4Br3Cl2", "space_group": "C2/c", "property": "Bader charges", "method": {"name": "r²SCAN+rVV10, with Bader's analysis of the density", "program": "our DFT code", "known_error": "In our tests on over 100 crystals, our DFT code's and VASP's mean charges of an element differed by 0.01 e in the median, and by about 0.3 e at most, in perchlorates, where our DFT code's match a calculation with all the electrons."}, "notes": ["Sites are numbered by element in the order of the structure's list, and are given only where an element's atoms differ by 0.05 e or more.", "A Bader charge is not an oxidation state: in a salt it's usually smaller, and in an alloy it also counts how the atoms share the space.", "Our own script averages the atoms' charges, and gives any maximum of the density on a bond between two like atoms of a non-metal or metalloid to those atoms.", "Electrons between the atoms, as in an electride, count as an atom's unless the density has a maximum there."], "caution": "The crystal's structure or ground state is in some doubt; see the notes after the results.", "values": {"mean_charges_e": {"Ag": 0.61, "Br": -0.44, "Cl": -0.56}, "charges_of_unlike_sites_e": {"Ag1": 0.57, "Ag2": 0.65}, "mean_basin_volumes_Å3": {"Ag": 18.6, "Br": 28.7, "Cl": 26.8}}, "structure": {"cell": {"a": 17.644, "b": 6.825, "c": 7.291, "beta": 102.61}, "sites": [["Ag", "8f", 0.0547, 0.2469, 0.1104], ["Ag", "8f", 0.1686, 0.2471, 0.789], ["Br", "4e", 0, 0.9106, 0.25], ["Br", "8f", 0.1077, 0.4267, 0.4541], ["Cl", "8f", 0.194, 0.0681, 0.1146]], "relaxed_in": "r²SCAN+rVV10", "starting_structure": "a calculated one from the Alexandria database"}, "ground_state": {"method": "r²SCAN+rVV10", "program": "our DFT code", "energy_above_hull_meV_per_atom": 22, "magnetic_order": "none"}, "notes_on_the_results": {"notes": ["The remaining notes are on the crystal's structure and ground state.", "The crystal's relaxation moved far from the starting structure.", "By the formula's charges, there are holes on its Ag or its anions, which r²SCAN+rVV10 may spread too far. So the real crystal may have moments or a gap, as most other salts with such holes do in our calculations."]}, "run_times": {"this_property": ["Our DFT code, r²SCAN+rVV10 single point with Bader charges (18 atoms, 243 k-points): 42 s on 16 vCPUs (Intel Xeon)."]}}